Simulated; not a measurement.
{"formula": "Co8IrS8", "space_group": "Fm-3m", "property": "magnetic moments under pressure", "method": {"name": "r²SCAN, from cells of slightly less and more volume with the shape and atoms relaxed, at 0 K", "program": "dft", "known_error": "In our tests of r²SCAN on three strongly magnetic metals, the net moment's fall with pressure was within 12% of the measured one in two of them, but three times too small in YFe₂, and in 29 crystals whose d ln m/d ln V was 1 or more, another meta-GGA found no magnetic order in half, and typically differed by a factor of two in the rest."}, "notes": ["The values leave out spin–orbit coupling."], "caution": "The crystal's structure or ground state is in some doubt; see the notes after the results.", "structure": {"cell": {"a": 9.816}, "sites": [["Co", "32f", 0.3741, 0.3741, 0.3741], ["Ir", "4a", 0, 0, 0], ["S", "8c", 0.25, 0.25, 0.25], ["S", "24e", 0.2429, 0, 0]], "relaxed_in": "r²SCAN", "starting_structure": "a guess, made by putting other elements into another crystal's structure, and relaxing or resizing it with learned potentials"}, "values": {"log_moment_slope_with_log_volume": 20.3, "hydrostatic_bulk_modulus_GPa": 122}, "ground_state": {"method": "r²SCAN", "program": "dft", "energy_above_hull_meV_per_atom": 29, "magnetic_order": "antiferromagnetic", "kind_of_order_is_decided_in_this_method": false}, "notes_on_the_results": {"notes": ["With 2% less and more volume (steps of 0.02 in ln V), and the shape and atoms relaxed, in the same magnetic order, the pressure changes by +2.61 and −2.29 GPa, which is a bulk modulus of 122 GPa.", "The integral of the spin density's size, which is 0.23 μB per atom, changes by −46.85% when squeezed and by +34.20% when stretched, so d ln m/d ln V is 20.26.", "The remaining notes are on the crystal's structure and ground state.", "The magnetic order is undecided, since the lowest states are too close to rank with confidence. DFT often gives a metal weak moments that the real one lacks, so this one's may not be real."]}, "run_times": {"this_property": ["r²SCAN relaxation in a fixed cell, 6 runs (17 atoms, 7×7×7 k-mesh, spin-polarised): from 40 s (2 steps) to 66 s (4 steps) on 16 vCPUs (AMD EPYC), summing to 5.3 min."]}}